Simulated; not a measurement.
{"about": "The threshold displacement energy is the least kinetic energy that one atom of a crystal has to be given for a defect to be left behind. It decides which ions and electrons damage the crystal in plasma etching, ion implantation and electron microscopy, and it depends strongly on the direction of the kick.", "case": "C, bonded to 4 Si, in SiC (4H structure), kicked in one direction (about 3° off the line of one of its bonds, towards that neighbour, 3° from pointing at a bonded neighbour)", "series": ["Displacing C, bonded to 4 Si, in SiC (4H structure), as the kick's direction (indexed in hexagonal axes) changes", "Displacing an atom X, bonded to 4 A, in crystals AX of the 4H structure, with the kick's direction fixed (about 3° off the line of one of its bonds, towards that neighbour, 3° from pointing at a bonded neighbour), as the crystal changes"], "method": "Born–Oppenheimer molecular dynamics in r²SCAN, in VASP (plane waves to 400 eV, the PAW files Si_GW, C_GW_new, the Γ point alone, no spin, and Gaussian smearing of 0.1 eV), in a cell of 192 atoms at the lattice constants of r²SCAN. One atom of the relaxed crystal is given the kick, and our own velocity Verlet integrator moves the atoms on VASP's forces. Friction on the half of the atoms that lie farthest from the kick stands in for the rest of the crystal. A trajectory ends once every atom is back on a site of its own element, though not necessarily its first one, or once the damage has stopped changing. What is left is then relaxed, and counts as damage if an atom is still out of place and the cell lies over 0.5 eV above the perfect one. The kick is raised in strides of 20%, or more while no atom gets far, and the first stride that leaves damage is halved. Where an atom first went over 1.8 bonds and came back, at under two thirds of the threshold, the kicks 9.5% on either side are tried too. Of this element's two sites, the struck one is that with an atom of the other element 3.15 Å away along c.", "limits": "The nuclei are classical and start at rest, with no thermal or zero-point motion, which would blur the threshold. The electrons stay in their lowest state without spin, so excited states and doping play no part. The cell as a whole is neutral, though a vacancy and an interstitial in it can take opposite charges. Damage counts as lasting if it's still there at the end, however small the barrier to its healing, so much of it may not survive at room temperature. A stronger kick doesn't always leave more damage, and a narrow window of damage can be missed between the kicks that were tried, or below them.", "tests_of_the_method": "The cell's size, the friction and the rules for ending a trajectory were tested without DFT, on 180 thresholds in eight classical models of Si, diamond, SiC, GaN, CdTe, quartz and MgO, against longer runs in cells of about 4,000 atoms with no friction, and with the damage relaxed in both. Of the thresholds for any damage, 60% were the same and 86% within 20%, but 8% differed by over a factor of 1.5, and those for a vacancy and an interstitial did about as well. In the same models a search in steps of 9.5% found a lower window of damage in a tenth of the cases, a median 30% lower. The PAW files' errors at short range are from two free atoms' energy in r²SCAN, in VASP at 400 eV, less that with all electrons, in PySCF. Of 24 relaxed vacancy–interstitial pairs that were drawn at random (in Al2O3, AlN, GaAs, Ge, MgO, Si3N4, SiC, SiGe, SiO2), and run for 0.5 ps at about 250 K, 24 lasted. ", "lab_check": "In tetrahedral semiconductors this method passed its check against measurements. It sets r²SCAN's least threshold for a vacancy and an interstitial, over 10 to 16 directions, against one study's least threshold for each atom, as measured by irradiation with electrons: Si in Si, 10.4 against 12.9 eV (−19%, Loferski and Rappaport, Phys. Rev. 111, 432 (1958)); Ge in Ge, 9.52 against 14.5 eV (−34%, Loferski and Rappaport, Phys. Rev. 111, 432 (1958)); C in diamond, 31.1 against 35 eV (−11%, Phys. Rev. B 14, 3690 (1976)); C in SiC (3C), 18 against 21 eV (−14%, Limoge, C. R. Physique 9, 370 (2008)); As in GaAs, 10.4 against 10 eV (+4%, Barry et al., IEEE Trans. Nucl. Sci. 37, 1726 (1990)); P in InP, 10.4 against 8 eV (+30%, Massarani and Bourgoin, Phys. Rev. B 34, 2470 (1986)); Ga in GaN, 23.7 against 19 eV (+25%, IEEE Trans. Nucl. Sci. (2002)). The median error is 19%, against a pass mark of 25%. Of the 13 pairs whose measured values differ by a factor of 1.5 or more, 11 are in the right order, against a mark of 80%, and the error in their log ratios is 32% of those ratios' size, against a mark of 50%. Our rule for an empty site was changed after InP's first results had been seen. That is 7 of the 14 atoms that were planned, and the rest were left out for their cost and their little use in chips. Indium in InP wasn't among them, as its two measurements disagree (3 to 4 eV, and 6.7), but our 10.4 eV is at least 55% over both, and with 6.7 the pairs' order would just miss its mark. Our damage may be among any element and has to last only a picosecond or less, whereas a measurement is put down to one element, and sees only defects that last far longer.", "crystal_in_r²SCAN": {"name": "SiC (4H structure)", "axes_in_which_directions_are_indexed_Å": {"a": [3.077, 0.0, 0.0], "b": [-1.539, 2.665, 0.0], "c": [0.0, 0.0, 10.075]}, "volume_per_atom_Å³": 10.33, "masses_Da": {"Si": 28.08, "C": 12.01}, "shortest_distance_between_the_supercell's_images_Å": 13.7, "the_struck_atom's_bonds_Å": {"Si": [1.88, 1.89, 1.89, 1.89]}, "the_struck_atom's_Bader_charge": -2.74, "mean_Bader_charges": {"Si": 2.74, "C": -2.74}}, "direction": {"name": "about 3° off the line of one of its bonds, towards that neighbour, 3° from pointing at a bonded neighbour", "unit_vector": [-0.786, -0.497, 0.368], "atoms_near_its_line": [{"element": "Si", "ahead_Å": 1.88, "aside_Å": 0.1}, {"element": "C", "ahead_Å": 2.53, "aside_Å": 1.75}, {"element": "C", "ahead_Å": 2.58, "aside_Å": 1.7}, {"element": "Si", "ahead_Å": 4.42, "aside_Å": 1.73}, {"element": "C", "ahead_Å": 5.0, "aside_Å": 1.87}]}, "threshold_displacement_energy_in_r²SCAN": {"for_any_lasting_damage": {"eV": 41.0, "between_eV": [39.1, 42.8]}, "for_a_vacancy_and_an_interstitial": {"eV": 41.0, "between_eV": [39.1, 42.8]}, "about": "Each is the middle of the two kicks that it lies between. The second needs an empty site: one that is left over when as many sites as possible are each given an atom of their own, within 0.8 of their shortest bond, or 0.65 for an atom of another element that has a nearer site. The second is usually sought up to three times the first, or 153 eV. The first also counts switched bonds and swapped atoms, if they cost over 0.5 eV. Either counts damage among any of the crystal's elements, and not only the struck one."}, "kicks_tried_in_r²SCAN": [{"kick_eV": 11.9, "outcome": "no damage: the crystal healed", "farthest_move_of_the_struck_atom_Å": 1.02, "most_kinetic_energy_of_another_atom_eV": 5.7, "fs": 103, "steps": 53, "drift_in_energy_as_percent_of_the_kick": 1.0}, {"kick_eV": 14.3, "outcome": "no damage: the crystal healed", "farthest_move_of_the_struck_atom_Å": 1.13, "most_kinetic_energy_of_another_atom_eV": 7.2, "fs": 114, "steps": 60, "drift_in_energy_as_percent_of_the_kick": 0.9}, {"kick_eV": 17.2, "outcome": "no damage: the crystal healed", "farthest_move_of_the_struck_atom_Å": 1.25, "most_kinetic_energy_of_another_atom_eV": 9.0, "fs": 114, "steps": 68, "drift_in_energy_as_percent_of_the_kick": 0.8}, {"kick_eV": 20.6, "outcome": "no damage: the crystal healed", "farthest_move_of_the_struck_atom_Å": 1.35, "most_kinetic_energy_of_another_atom_eV": 11.2, "fs": 115, "steps": 78, "drift_in_energy_as_percent_of_the_kick": -0.3}, {"kick_eV": 24.8, "outcome": "no damage: the crystal healed", "farthest_move_of_the_struck_atom_Å": 1.48, "most_kinetic_energy_of_another_atom_eV": 14.0, "fs": 117, "steps": 84, "drift_in_energy_as_percent_of_the_kick": -0.1}, {"kick_eV": 29.7, "outcome": "no damage: the crystal healed", "farthest_move_of_the_struck_atom_Å": 1.61, "most_kinetic_energy_of_another_atom_eV": 17.4, "fs": 117, "steps": 89, "drift_in_energy_as_percent_of_the_kick": -0.1}, {"kick_eV": 35.7, "outcome": "no damage: the crystal healed", "farthest_move_of_the_struck_atom_Å": 1.75, "most_kinetic_energy_of_another_atom_eV": 21.6, "fs": 121, "steps": 96, "drift_in_energy_as_percent_of_the_kick": -0.1}, {"kick_eV": 39.1, "outcome": "no damage: the crystal healed", "farthest_move_of_the_struck_atom_Å": 1.83, "most_kinetic_energy_of_another_atom_eV": 24.1, "fs": 140, "steps": 102, "drift_in_energy_as_percent_of_the_kick": -0.5}, {"kick_eV": 42.8, "outcome": "damage (empty sites: 1 Si; atoms between sites or sharing one: 1 Si)", "farthest_move_of_the_struck_atom_Å": 1.93, "most_kinetic_energy_of_another_atom_eV": 26.8, "stored_energy_eV": 15.73, "fs": 347, "steps": 165, "drift_in_energy_as_percent_of_the_kick": -0.2}], "course_of_the_weakest_damaging_kick_in_r²SCAN": {"kick_eV": 42.8, "columns": ["fs", "the struck atom's distance from its site, Å", "its kinetic energy, eV", "the cell's potential energy, eV"], "rows": [[2.15, 0.55, 35.06, 7.55], [3.47, 0.82, 16.2, 24.75], [5.03, 0.96, 0.38, 29.15], [7.04, 0.84, 7.65, 8.46], [11.04, 0.4, 12.09, 6.06], [15.87, 0.46, 11.08, 11.65], [24.45, 1.33, 6.0, 21.8], [36.17, 1.92, 0.5, 32.55], [55.23, 1.42, 2.15, 32.27], [80.17, 0.42, 3.08, 29.82], [121.24, 0.87, 0.84, 29.09], [181.43, 0.74, 0.38, 27.62], [272.76, 0.16, 0.14, 23.74]], "highest_potential_energy": {"eV": 34.37, "as_percent_of_the_kick": 80, "fs": 50.4, "the_struck_atom's_distance_from_its_site_Å": 1.64}, "most_kinetic_energy_of_another_atom": {"element": "Si", "eV": 26.79, "fs": 7.7}, "closest_approaches_Å": {"C–C": 1.7, "C–Si": 1.03, "Si–Si": 1.86}, "error_of_the_PAW_files_for_two_free_atoms_that_close_as_percent_of_the_kick": {"C–Si": 0.9}}, "what_it_leaves_in_r²SCAN": {"kick_eV": 42.8, "the_struck_atom_ends": "on its own site, 0.1 Å from its start", "empty_sites": [{"element": "Si", "from_the_struck_atom's_site_Å": 1.88}], "atoms_out_of_place": 1, "those_atoms": [{"atom": "another Si (number 81)", "moved_Å": 2.15, "nearest_site": "C", "from_that_site_Å": 1.87, "from_the_nearest_empty_site_or_its_periodic_image_Å": 6.51, "neighbours_Å": [["C", 1.82], ["C", 1.82], ["C", 1.83], ["C", 1.83], ["Si", 2.39], ["Si", 2.39], ["Si", 2.39], ["Si", 2.4]]}], "atoms_that_took_a_like_atom's_site": 1, "stored_energy_eV": 15.73, "stored_as_percent_of_the_kick": 37}, "energies_by_method": {"about": "Single points in VASP, without spin, on the r²SCAN structures from the kick of 42.8 eV, each less the perfect cell's energy in the same method. They show how far the methods agree on the energies behind the threshold, and aren't thresholds themselves.", "potential_energy_of_its_highest_frame": {"r²SCAN": {"eV": 34.37}, "PBEsol": {"eV": 32.08, "percent_over_r²SCAN": -6.7}, "RPBE": {"eV": 32.81, "percent_over_r²SCAN": -4.5}, "HSE06": {"eV": 34.84, "percent_over_r²SCAN": 1.4}, "with_other_settings": {"r²SCAN on four k-points": {"eV": 34.36, "percent_over_r²SCAN": 0.0}}, "the_methods_agree_on_its_sign": true}, "energy_stored_in_the_relaxed_damage": {"r²SCAN": {"eV": 15.73}, "PBEsol": {"eV": 14.98, "percent_over_r²SCAN": -4.7}, "RPBE": {"eV": 15.27, "percent_over_r²SCAN": -2.9}, "HSE06": {"eV": 16.03, "percent_over_r²SCAN": 1.9}, "with_other_settings": {"r²SCAN on four k-points": {"eV": 15.74, "percent_over_r²SCAN": 0.1}}, "the_methods_agree_on_its_sign": true}, "spin": "In r²SCAN, a start from parallel moments on the atoms around the damage finds no lower state with spin."}, "projectiles_from_r²SCAN's_threshold_for_any_damage": {"about": "The least energy with which each could hand a free atom of this element 41.0 eV, in one head-on collision. These aren't a real ion's thresholds: it loses energy on its way in and pushes on several atoms at once, but in a compound can hand on more by way of another element's atom.", "ions_eV": {"H": 143.0, "He": 54.7, "B": 41.1, "F": 43.2, "Ar": 57.7, "As": 86.1, "Xe": 133.0}, "electron_keV": 189.0}, "structures": {"about": "Lengths are in Å, positions are Cartesian, and atoms are counted from 0.", "primitive_cell": {"symbols": ["Si", "Si", "Si", "Si", "C", "C", "C", "C"], "cell": [[3.0771, 0.0, 0.0], [-1.5386, 2.6649, 0.0], [0.0, 0.0, 10.075]], "positions": [[1.5386, 2.6649, 10.0748], [0.0, 0.0, 5.0373], [0.0, 1.7766, 2.519], [1.5386, 0.8883, 7.5565], [0.0, 0.0, 1.8881], [0.0, 0.0, 6.9256], [0.0, 1.7766, 4.4136], [1.5386, 0.8883, 9.4511]]}, "struck_atom_of_the_primitive_cell": 4, "supercell_in_primitive_vectors": [[-3, 0, 1], [3, 0, 1], [5, 4, 0]], "struck_atom_of_the_supercell": {"number": 4, "starts_at": [-6.155, 0.0, 11.963]}, "supercell_after_the_kick_of_42.8_eV": {"symbols": ["Si", "Si", "Si", "Si", "C", "C", "C", "C", "Si", "Si", "Si", "Si", "C", "C", "C", "C", "Si", "Si", "Si", "Si", "C", "C", "C", "C", "Si", "Si", "Si", "Si", "C", "C", "C", "C", "Si", "Si", "Si", "Si", "C", "C", "C", "C", "Si", "Si", "Si", "Si", "C", "C", "C", "C", "Si", "Si", "Si", "Si", "C", "C", "C", "C", "Si", "Si", "Si", "Si", "C", "C", "C", "C", "Si", "Si", "Si", "Si", "C", "C", "C", "C", "Si", "Si", "Si", "Si", "C", "C", "C", "C", "Si", "Si", "Si", "Si", "C", "C", "C", "C", "Si", "Si", "Si", "Si", "C", "C", "C", "C", "Si", "Si", "Si", "Si", "C", "C", "C", "C", "Si", "Si", "Si", "Si", "C", "C", "C", "C", "Si", "Si", "Si", "Si", "C", "C", "C", "C", "Si", "Si", "Si", "Si", "C", "C", "C", "C", "Si", "Si", "Si", "Si", "C", "C", "C", "C", "Si", "Si", "Si", "Si", "C", "C", "C", "C", "Si", "Si", "Si", "Si", "C", "C", "C", "C", "Si", "Si", "Si", "Si", "C", "C", "C", "C", "Si", "Si", "Si", "Si", "C", "C", "C", "C", "Si", "Si", "Si", "Si", "C", "C", "C", "C", "Si", "Si", "Si", "Si", "C", "C", "C", "C", "Si", "Si", "Si", "Si", "C", "C", "C", "C"], "cell": [[-9.2314, 0.0, 10.075], [9.2314, 0.0, 10.075], [9.2314, 10.6595, 0.0]], "positions": [[-4.62, 2.66, 20.16], [-6.2, -0.03, 15.08], [-6.16, 1.71, 12.57], [-4.61, 0.88, 17.64], [-6.03, 0.07, 11.92], [-6.14, 0.01, 17.01], [-6.16, 1.77, 14.48], [-4.61, 0.89, 19.53], [-1.53, 2.65, 20.17], [-3.1, -0.02, 15.11], [-3.09, 1.77, 12.59], [-1.55, 0.88, 17.64], [-3.05, -0.01, 11.99], [-3.08, 0.0, 17.0], [-3.08, 1.77, 14.49], [-1.54, 0.89, 19.5], [-3.08, 5.32, 20.18], [-4.64, 2.62, 15.1], [-4.62, 4.43, 12.56], [-3.08, 3.49, 17.65], [-4.61, 2.68, 11.97], [-4.61, 2.68, 16.99], [-4.64, 4.42, 14.47], [-3.08, 3.57, 19.52], [1.53, 2.66, 10.07], [0.07, 0.0, 4.99], [0.01, 1.72, 2.5], [1.54, 0.88, 7.55], [-0.11, 0.08, 1.84], [-0.03, 0.01, 6.93], [0.0, 1.79, 4.41], [1.53, 0.89, 9.45], [1.55, 2.64, 20.17], [-0.01, 0.0, 15.12], [0.0, 1.77, 12.59], [1.54, 0.88, 17.66], [0.01, 0.0, 11.96], [0.0, 0.0, 17.0], [0.01, 1.77, 14.49], [1.55, 0.88, 19.53], [0.03, 5.3, 20.19], [-1.53, 2.63, 15.1], [-1.52, 4.42, 12.56], [0.02, 3.52, 17.65], [-1.54, 2.65, 11.96], [-1.53, 2.68, 16.99], [-1.51, 4.41, 14.47], [0.01, 3.55, 19.53], [-1.53, 8.01, 20.18], [-3.08, 5.16, 14.97], [-3.05, 7.12, 12.52], [-1.39, 6.14, 17.76], [-3.07, 5.34, 11.98], [-3.07, 5.39, 16.98], [-3.08, 7.11, 14.54], [-1.53, 6.21, 19.57], [4.62, 2.66, 20.16], [3.06, 0.03, 15.11], [3.08, 1.78, 12.58], [4.61, 0.92, 17.65], [3.06, 0.0, 11.96], [3.09, 0.0, 16.99], [3.08, 1.79, 14.48], [4.62, 0.89, 19.51], [3.08, 5.32, 20.15], [1.54, 2.67, 15.11], [1.54, 4.45, 12.59], [3.08, 3.55, 17.64], [1.54, 2.66, 11.96], [1.55, 2.65, 17.0], [1.54, 4.44, 14.49], [3.08, 3.55, 19.53], [1.54, 7.99, 20.15], [0.02, 5.33, 15.1], [0.07, 7.13, 12.54], [1.58, 6.22, 17.65], [-0.01, 5.31, 11.96], [0.04, 5.3, 17.0], [0.04, 7.09, 14.46], [1.54, 6.21, 19.54], [0.0, 10.67, 20.15], [-3.06, 7.12, 16.36], [-1.48, 9.82, 12.54], [0.06, 8.92, 17.63], [-1.53, 8.0, 11.98], [-1.58, 7.97, 16.98], [-1.53, 9.81, 14.47], [-0.01, 8.88, 19.51], [7.69, 2.67, 20.15], [6.17, 0.02, 15.09], [6.17, 1.78, 12.58], [7.71, 0.92, 17.65], [6.13, 0.0, 11.96], [6.15, 0.04, 16.99], [6.16, 1.78, 14.48], [7.68, 0.89, 19.54], [6.16, 5.33, 20.14], [4.62, 2.67, 15.11], [4.61, 4.44, 12.6], [6.15, 3.56, 17.64], [4.62, 2.66, 11.96], [4.62, 2.67, 16.99], [4.62, 4.44, 14.49], [6.15, 3.56, 19.53], [4.62, 8.0, 20.14], [3.08, 5.35, 15.11], [3.03, 7.14, 12.58], [4.62, 6.22, 17.63], [3.1, 5.31, 11.98], [3.09, 5.32, 17.0], [3.09, 7.1, 14.49], [4.62, 6.22, 19.53], [3.08, 10.67, 20.14], [1.58, 8.06, 15.07], [-1.37, 8.09, 14.95], [3.08, 8.89, 17.62], [1.55, 7.87, 11.91], [1.53, 7.96, 17.01], [1.54, 9.77, 14.64], [3.08, 8.88, 19.53], [9.24, 5.33, 20.15], [7.71, 2.66, 15.11], [7.68, 4.44, 12.6], [9.23, 3.55, 17.63], [7.69, 2.7, 11.97], [7.69, 2.68, 17.0], [7.69, 4.45, 14.49], [9.23, 3.55, 19.52], [7.71, 8.01, 20.15], [6.15, 5.33, 15.11], [6.14, 7.12, 12.6], [7.69, 6.22, 17.64], [6.15, 5.34, 11.97], [6.15, 5.33, 17.0], [6.15, 7.11, 14.49], [7.69, 6.22, 19.53], [6.17, 10.67, 20.15], [4.61, 8.0, 15.1], [4.56, 9.8, 12.59], [6.15, 8.88, 17.63], [4.61, 8.0, 11.97], [4.61, 7.99, 17.0], [4.61, 9.77, 14.49], [6.16, 8.89, 19.53], [12.27, 5.32, 20.19], [10.77, 2.64, 15.09], [10.77, 4.41, 12.59], [12.29, 3.52, 17.64], [10.77, 2.66, 11.96], [10.76, 2.66, 16.99], [10.77, 4.44, 14.49], [12.31, 3.55, 19.53], [10.77, 8.0, 20.22], [9.22, 5.33, 15.11], [9.23, 7.11, 12.6], [10.74, 6.21, 17.64], [9.23, 5.33, 11.98], [9.22, 5.33, 16.99], [9.22, 7.11, 14.49], [10.77, 6.21, 19.5], [9.24, 10.66, 20.22], [7.68, 8.0, 15.12], [7.69, 9.78, 12.6], [9.22, 8.89, 17.66], [7.69, 8.0, 11.97], [7.7, 8.0, 17.0], [7.7, 9.77, 14.49], [9.24, 8.89, 19.53], [13.82, 8.01, 20.19], [12.29, 5.31, 15.1], [12.29, 7.1, 12.56], [13.71, 6.14, 17.75], [12.3, 5.33, 11.96], [12.28, 5.31, 16.99], [12.27, 7.09, 14.47], [13.84, 6.21, 19.56], [12.3, 10.66, 20.23], [10.73, 8.0, 15.11], [10.77, 9.78, 12.59], [12.26, 8.92, 17.67], [10.76, 8.0, 11.96], [10.78, 7.99, 16.99], [10.77, 9.77, 14.49], [12.32, 8.88, 19.52], [15.37, 10.7, 20.2], [13.71, 8.08, 14.97], [13.84, 9.8, 12.56], [15.39, 9.06, 17.76], [13.85, 7.99, 11.98], [13.91, 7.96, 16.97], [13.84, 9.81, 14.47], [15.39, 8.89, 19.57]]}}, "run_times": ["r²SCAN relaxation of the crystal's own cell in VASP (8 atoms): 116 s on 16 vCPUs (AMD EPYC).", "r²SCAN relaxation in VASP (192 atoms): 622 s on 32 vCPUs (AMD EPYC).", "a leg of a r²SCAN trajectory in VASP, 17 runs (192 atoms): 306 to 3,680 s each on 32 vCPUs (AMD EPYC, Intel Xeon).", "r²SCAN relaxation after a trajectory, in VASP (192 atoms): 410 s on 32 vCPUs (AMD EPYC).", "single points in VASP (r²SCAN, PBEsol, RPBE), 3 runs (192 atoms): 195 to 808 s each on 32 vCPUs (AMD EPYC, Intel Xeon).", "single point in VASP (r²SCAN), 4 runs (192 atoms): 226 to 785 s each on 32 vCPUs (AMD EPYC, Intel Xeon).", "single points in VASP (r²SCAN, HSE06), 3 runs (192 atoms): 882 to 1,263 s each on 32 vCPUs (AMD EPYC, Intel Xeon).", "r²SCAN single point in VASP, with Bader's charges by critic2 (192 atoms): 201 s on 32 vCPUs (AMD EPYC)."]}